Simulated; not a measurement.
{"formula": "C4H12Cl2PdS2", "space_group": "P2_1/c", "property": "band gap", "method": {"name": "HSE06, without phonons or spin–orbit coupling, but for the values that name the coupling", "program": "dft", "known_error": ""}, "notes": ["If this gap lies between the filled and the empty d levels of Pd, excitations within that shell can absorb light far below it.", "Coordinates of k are in the reciprocal axes of the conventional cell."], "values": {"band_gap_eV": 3.59, "gap_type": "indirect", "valence_top_at": "zone-boundary point k = (0.5, 0, 0)", "conduction_bottom_at": "Γ", "least_direct_gap_eV": 3.63, "least_direct_gap_at": "Γ", "band_gap_with_spin_orbit_eV": 3.54}, "structure": {"cell": {"a": 8.326, "b": 5.886, "c": 11.051, "beta": 120.11}, "sites": [["Pd", "2a", 0, 0, 0], ["C", "4e", 0.2123, 0.0515, 0.6846], ["C", "4e", 0.3079, 0.0602, 0.3435], ["H", "4e", 0.1025, 0.5627, 0.1128], ["H", "4e", 0.2636, 0.5973, 0.8697], ["H", "4e", 0.2923, 0.5302, 0.2863], ["H", "4e", 0.3012, 0.1003, 0.6429], ["H", "4e", 0.3675, 0.1752, 0.433], ["H", "4e", 0.4051, 0.0269, 0.307], ["S", "4e", 0.1048, 0.1997, 0.2082], ["Cl", "4e", 0.2995, 0.5486, 0.5422]], "relaxed_in": "r²SCAN+rVV10", "starting_structure": "a measured one from the Crystallography Open Database"}, "ground_state": {"method": "r²SCAN+rVV10", "program": "dft", "energy_above_hull_meV_per_atom": 23, "band_gap_eV": 2.34, "magnetic_order": "none"}, "notes_on_the_results": {"notes": ["The gap with spin–orbit coupling is HSE06's, less the 0.05 eV that the coupling takes from the gap in r²SCAN on this structure."]}, "run_times": {"this_property": ["HSE06 single point with band energies (42 atoms, 24 k-points, bands at 4 k-points): 33 s on 16 vCPUs (AMD EPYC).", "r²SCAN single point (42 atoms, 24 k-points): 14 s on 4 vCPUs (AMD EPYC).", "r²SCAN single point (42 atoms, 80 k-points): 10 s on 16 vCPUs (AMD EPYC).", "r²SCAN single point with band energies, 2 runs (42 atoms, 24 k-points): 9 s (bands at 27 k-points) and 16 s (bands at 62 k-points) on 16 vCPUs (AMD EPYC).", "r²SCAN+SOC single point with band energies (42 atoms, 24 k-points, with a search for the band edges over many further k-points): 17 s on 16 vCPUs (AMD EPYC).", "Together these used 24 vCPU-minutes.", "Of these, the runs added for a study of the band edges with spin–orbit coupling (methods run: r²SCAN, r²SCAN+SOC) used 15 vCPU-minutes.", "A calculation may also rest on runs that weren't added for it."]}}